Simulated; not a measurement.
{"formula": "NiMnTe4", "space_group": "P2/m", "property": "magnetic moments under pressure", "method": {"name": "r²SCAN+rVV10, from cells of slightly less and more volume with the shape and atoms relaxed, at 0 K", "program": "dft", "known_error": "In our tests of r²SCAN on three strongly magnetic metals, the net moment's fall with pressure was within 12% of the measured one in two of them, but three times too small in YFe₂, and in 29 crystals whose d ln m/d ln V was 1 or more, another meta-GGA found no magnetic order in half, and typically differed by a factor of two in the rest."}, "notes": ["Its molecules, chains or layers are only weakly bound to one another, so the modulus, and any slope per GPa, is rough.", "The values leave out spin–orbit coupling.", "The remaining notes are on the crystal's structure and ground state.", "r²SCAN+rVV10 can give a metal moments that are too large, or that the real one lacks, and can choose the wrong order."], "structure": {"cell": {"a": 5.582, "b": 3.889, "c": 6.769, "beta": 90.87}, "sites": [["Ni", "1a", 0, 0, 0], ["Mn", "1f", 0, 0.5, 0.5], ["Te", "2m", 0.2624, 0, 0.3278], ["Te", "2n", 0.2391, 0.5, 0.8493]], "relaxed_in": "r²SCAN+rVV10", "starting_structure": "a calculated one from the Alexandria database"}, "values": {"log_moment_slope_with_log_volume": 0.62, "hydrostatic_bulk_modulus_GPa": 40.8}, "ground_state": {"method": "r²SCAN+rVV10", "program": "dft", "energy_above_hull_meV_per_atom": 35, "magnetic_order": "ferromagnetic"}, "notes_on_the_results": {"notes": ["With 2% less and more volume (steps of 0.02 in ln V), and the shape and atoms relaxed, in the same magnetic order, the pressure changes by +0.87 and −0.77 GPa, which is a bulk modulus of 40.8 GPa. Each 1% of volume changes a by 0.70%, b by 0.16% and c by 0.15%, and the angles too.", "The integral of the spin density's size, which is 0.79 μB per atom, changes by −1.27% when squeezed and by +1.19% when stretched, so d ln m/d ln V is 0.62. The net moment changes by −0.002 and +0.002 μB per formula unit."]}, "run_times": {"this_property": ["r²SCAN+rVV10 relaxation in a fixed cell, 9 runs (6 atoms, 588 k-points, spin-polarised): from 19 s (1 step) to 62 s (4 steps) on 16 vCPUs, summing to 5.0 min."]}}